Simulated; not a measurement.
{"formula": "TiIrO4", "space_group": "Cmmm", "property": "optical response and colour of a metal", "method": {"name": "r²SCAN", "program": "dft", "known_error": "In our tests on 21 metals, its reflectance near 633 nm missed the measured one by 4 percentage points in the median, but by 19 to 28 in copper, TiN and AuAl₂, and in an earlier test by 38 in VN."}, "notes": ["The spectrum is that of independent particles, without local fields or spin–orbit coupling. The free electrons' damping isn't calculated, but taken as 0.1 eV. The transitions between bands are smeared by 0.1 eV, and their lifetimes, which would smooth peaks and dips, are left out.", "A reflectance is a flat surface's at normal incidence, and the colour is that of its mirror reflection in daylight. They and ε are means over polarisations. The film is free-standing and has that mean ε, and the sunlight is AM1.5G. The sphere is far smaller than the wavelength, and a value for a range is a mean over photon energy.", "Correlation, which makes the electrons of a narrow d band heavier, is left out, so the real plasma energies are probably lower.", "The lowest plasmon is taken as the first energy at which ε₁ rises through zero with an ε₂ under 2, or under 5 if that zero is sharp. The strongest peak of energy loss can lie far higher."], "values": {"unscreened_plasma_energy_of_free_electrons_eV": 3.01, "least_unscreened_plasma_energy_over_polarisations_eV": 2.86, "polarisation_of_plasmon_and_onset": "none, as they are those of the mean ε", "lowest_plasmon_eV": 1.28, "interband_onset_eV": 0.42, "width_of_clear_window_above_plasmon_eV": 0.0, "reflectance_percent": {"450 nm": 30, "550 nm": 29, "633 nm": 25, "650 nm": 24}, "permittivity_at_633_nm": {"ε1": 7.5, "ε2": 3.6}, "interband_ε2": {"0.5 eV": 2.2, "0.75 eV": 6.8, "1 eV": 9.1, "1.25 eV": 1.6, "1.5 eV": 0.78, "2 eV": 3.7, "3 eV": 6.1, "5 eV": 6.1}, "colour_CIELAB": {"L*": 60, "a*": -4, "b*": -2, "C*": 5}, "sunlight_absorbed_by_an_opaque_piece_percent": 69, "daylight_through_a_10_nm_film_percent": 56, "width_of_hyperbolic_range_eV": 0.07, "absorption_of_a_small_sphere_in_water_um2_per_um3": {"400 to 700 nm": 13, "700 to 1350 nm": 11}, "mean_interband_ε2_from_800_to_2500_nm": 4.5}, "structure": {"cell": {"a": 6.424, "b": 6.46, "c": 3.064}, "sites": [["Ti", "2a", 0, 0, 0], ["Ir", "2c", 0.5, 0, 0.5], ["O", "4h", 0.1927, 0, 0.5], ["O", "4i", 0, 0.3055, 0]], "relaxed_in": "r²SCAN", "starting_structure": "a calculated one from the Open Quantum Materials Database"}, "ground_state": {"method": "r²SCAN", "program": "dft", "energy_above_hull_meV_per_atom": 72, "magnetic_order": "none"}, "notes_on_the_results": {"notes": ["The free electrons' plasma energy is 3.01 eV (3.0 along a, 2.9 along b and 3.2 along c). With the transitions between bands, the lowest plasmon lies at 1.28 eV, where the mean ε₁ rises through zero and ε₂, with the free electrons' part, is 1.8. By axis, the lowest plasmons are: 1.10 eV along a, 1.26 eV (a zero at 0.76 eV is too damped) along b and 1.40 eV (a zero at 0.78 eV is too damped) along c.", "Up to 8 eV, the mean ε₂ of the transitions between bands has local peaks of 9.8 at 0.9 eV, 7.8 at 2.8 eV and 6.4 at 4.9 eV. It first reaches 1 at 0.42 eV. It is over 1 at the plasmon, so no clear window, in which it would stay under 1, opens there.", "At 633 nm, depending on the polarisation, it reflects 25% along a, 28% along b and 21% along c, a contrast of 6 points by the unrounded values.", "Between 0.5 and 5 eV, a small sphere of it in water absorbs with its most prominent peak at 1.18 eV, where its cross-section for each volume is 22 μm² per μm³ and ε is −2.3 + 2.4i for the polarisation that absorbs most. By 5 eV that cross-section has risen further, to 34. The sphere's plasmon needs ε₁ near −3.5 and a small ε₂.", "From 1.18 eV to 1.25 eV the crystal is hyperbolic: ε₁ is negative for one polarisation and positive for another, and in both larger in size than ε₂. The loss matters least at 1.20 eV, where ε is 1.5 + 1.1i along a, −1.7 + 1.9i along b and −5.6 + 5.2i along c. Its lower end is set by the positive ε₁, and just beyond it ε is 1.1 + 1.2i along a. Its upper end is set by the negative ε₁, and just beyond it ε is −3.7 + 3.7i along c."]}, "run_times": {"this_property": ["r²SCAN single point with independent-particle optics (6 atoms, 900 k-points, 32 empty bands): 13 min on 4 vCPUs (AMD EPYC)."]}}